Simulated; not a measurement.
{"formula": "Cu3Al", "space_group": "Fm-3m", "property": "dilute substitutional solute", "of": {"solute": "Fe"}, "method": {"name": "r²SCAN supercell, relaxed in a fixed cell and corrected for its strain", "program": "dft", "known_error": "In pure non-magnetic metals, plain r²SCAN missed 22 measured heats of solution by 0.13 eV on average and up to 0.5, 32 changes of volume by 0.6 Å³ and up to 3.8, with transition metals' the worst, and 18 bindings with a vacancy by 0.07 eV and up to 0.2, and all three heats at saturation were 0.3 to 0.7 eV too high; no compound was checked."}, "notes": ["One atom of Fe took the place of one of Cu or Al in a supercell of 64 atoms that repeats every 10.0 Å, and the atoms were relaxed in the fixed cell. Each of three unlike sites was calculated.", "No site between the atoms was calculated. Each relaxation kept its starting symmetry, so a lower form with less would have been missed. Zero-point motion and the entropy of vibrations are left out.", "An element's sites are numbered in the order in which the structure lists them.", "The remaining notes are on the crystal's structure and ground state.", "A real form can lie above another if it is made at high pressure or temperature. DFT can also misrank two forms, as r²SCAN puts rutile above anatase, and hcp Co above bcc."], "values": {"replaces": "Cu", "site": ["Cu", "4a", 0, 0, 0], "heat_of_solution_from_its_element_eV": 0.51, "chemical_potential_of_the_replaced_atom_for_that_heat_from_its_element_eV": -0.06, "heat_of_solution_at_saturation_eV": 0.56, "change_of_volume_Å3_per_solute_atom": 1.3, "solute_moment_μB": 2.9}, "structure": {"cell": {"a": 5.782}, "sites": [["Cu", "4a", 0, 0, 0], ["Cu", "8c", 0.25, 0.25, 0.25], ["Al", "4b", 0.5, 0.5, 0.5]], "relaxed_in": "r²SCAN", "starting_structure": "a calculated one from the Materials Project"}, "ground_state": {"method": "r²SCAN", "program": "dft", "energy_above_hull_meV_per_atom": 17, "magnetic_order": "none"}, "notes_on_the_results": {"notes": ["Its heat of solution on Cu1 is 0.51 eV, counted from ferromagnetic bcc Fe (space group Im-3m). That is for the growth of the host that favours the solute most, with a chemical potential, counted from the element at 0 K, of −0.06 eV for Cu, in equilibrium with solid Cu₉Al₄ from the Materials Project. It would be 0.58 eV on Cu2 and 0.88 eV on Al, in the growth that favours each. At saturation the heat on Cu1 is 0.56 eV, with chemical potentials, counted from the elements at 0 K, of −0.05 eV for Fe and −0.06 eV for Cu, in equilibrium with solid Fe₃Al from our own calculations. That heat depends on how stable solid Fe₃Al really is, for which only a predicted structure was used. The higher that is, the less dissolves. r²SCAN puts the magnetic metal Fe too low in energy beside many of its compounds, so a heat that is counted from it may be some tenths of an eV too high, above all where the solute loses its moment.", "Relaxing moves the nearest atoms: 8 Cu by under 0.01 Å on average; 6 Al by under 0.01 Å on average. By the cell's stress and the host's bulk modulus, each atom of Fe would swell the crystal by 1.3 Å³, or 11% of a mean atom's volume. The Fe has a moment of 2.92 μB. A real solute's may fluctuate or be screened, which this calculation can't show, and its size and heat depend on it. The cell has a net moment of 3.18 μB, along the solute's.", "The remaining notes are on the crystal's structure and ground state.", "The crystal lies 17 meV per atom above another structure of this formula, one from the Materials Project in space group Pmmn."]}, "run_times": {"this_property": ["Choice of a supercell: 2 s on 16 vCPUs (Intel Xeon).", "r²SCAN single point, 3 runs (4 atoms, 3,456 k-points): 6 to 9 s each on 4 vCPUs (Intel Xeon), summing to 22 s.", "r²SCAN single point, 6 runs (64 atoms, spin-polarised): from 32 s (3×3×3 k-mesh) to 3.3 min (6×6×6 k-mesh) on 16 vCPUs (AMD EPYC), summing to 8.8 min.", "r²SCAN relaxation in a fixed cell, 9 runs (64 atoms, 3×3×3 k-mesh): from 19 s (3 steps) to 79 s (spin-polarised, 4 steps) on 16 vCPUs (AMD EPYC), summing to 5.7 min.", "Together these used 3.9 vCPU-hours.", "Its runs, timed or not, include those on the perfect crystal, but not any shared ones behind its elements' energies and its competing phases."]}}